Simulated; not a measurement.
{"formula": "RbNaNpBr6", "space_group": "P-31c", "property": "refractive index and optical absorption", "method": {"name": "r²SCAN+rVV10 by independent particles, moved to HSE06's gap, without excitons, local fields, phonons or spin–orbit coupling", "program": "dft", "known_error": "We have no test on magnets, and in our tests on 54 other crystals with direct gaps over 1.2 eV, it missed the refractive index measured below the gap by 3% on average."}, "notes": ["In a magnet one shift for all transitions is crude, and those within an ion's own shell, which colour many such crystals, are missing. With Np, spin–orbit coupling could lower the edge by anything from almost nothing to about 1.2 eV, and no value from this spectrum is corrected for that. If p, d or f levels of Np form a band edge, spin–orbit coupling mixes them, which can brighten a weak or forbidden transition, though not one that parity forbids. r²SCAN+rVV10 misplaces the f levels of Np, so the transitions from or to them are unreliable.", "Spin–orbit coupling, which is left out, splits a partly filled f shell, and may change the gap and this spectrum markedly.", "The onsets share the error of HSE06's gap. We have no test on such magnets, and in our tests on four magnetic dioxides of actinides HSE06 missed the measured gap by 0.3 eV on average.", "The remaining notes are on the crystal's structure and ground state.", "A partly filled 5f shell has several states in r²SCAN, and a calculation can end in one that is up to 0.1 eV per atom above the lowest, with another gap and another ranking of the magnetic orders.", "The ground state's moments on neptunium are the spins alone, without the orbital moments that spin–orbit coupling brings. The real moments on neptunium, and their order, may be quite different, or they may vanish.", "r²SCAN puts the filled 5f levels of neptunium too high and the empty ones too low, so the real gap may be much wider than r²SCAN's, as it was by 1.5 to 2 eV in our tests of three dioxides.", "With spin–orbit coupling a gap in r²SCAN+rVV10 is usually too narrow, so it needn't be nearer the real one than the gap without.", "r²SCAN+rVV10 can choose the wrong magnetic order, or give one to a crystal that really has none."], "caution": "The crystal's structure or ground state is in some doubt; see the notes after the results.", "values": {"refractive_index_at_long_wavelengths": 1.73, "electronic_permittivity": 3.0, "refractive_index_at_589_nm": 1.77, "birefringence_at_long_wavelengths": 0.004, "birefringence_at_589_nm": 0.005, "abbe_number": 23, "onset_of_direct_absorption_at_1_per_μm_eV": 3.24, "onset_above_band_gap_eV": 0.1, "onset_of_direct_absorption_at_10_per_μm_eV": 3.87, "direct_absorption_at_589_nm_per_μm": 0, "efficiency_of_an_ideal_solar_cell_0.5_μm_thick_by_direct_absorption_percent": 1.1}, "structure": {"cell": {"a": 7.434, "c": 14.085}, "sites": [["Rb", "2b", 0, 0, 0], ["Na", "2c", "1/3", "2/3", 0.25], ["Np", "2d", "2/3", "1/3", 0.25], ["Br", "12i", 0.0168, 0.3803, 0.6353]], "relaxed_in": "r²SCAN+rVV10", "starting_structure": "a calculated one from the Alexandria database"}, "ground_state": {"method": "r²SCAN+rVV10", "program": "dft", "energy_above_hull_meV_per_atom": 24, "magnetic_order": "ferromagnetic", "kind_of_order_is_decided_in_this_method": false}, "notes_on_the_results": {"notes": ["Every transition is moved up by 1.46 eV, which makes the least direct gap 3.14 eV, as in HSE06. That is also its band gap.", "The transition across r²SCAN+rVV10's least direct gap, at Γ, is forbidden or nearly so: its Kane energy 2|p|²/m is under 0.01 eV. The first transition at that point whose mean Kane energy is 1 eV or more lies 2.59 eV higher.", "The polarisations' onsets lie close together: their spread, from where one reaches 1 per μm to where all do, is 0.03 eV.", "Up to 10 eV, the mean ε₂, smoothed by 0.1 eV, has 5 peaks, of which the lowest in energy and the most prominent are 1.1 at 4.0 eV, 2.1 at 5.7 eV, 3.7 at 6.1 eV and 3.4 at 7.8 eV.", "Sunlight (AM1.5G) offers 1.2 mA/cm² above the band gap of 3.14 eV, of which a film 500 nm thick on a mirror, with no reflection at its front, absorbs 0.4. With only the radiative loss of a perfect absorber with that gap, a film's efficiency would be 1.1%.", "The remaining notes are on the crystal's structure and ground state.", "The magnetic order is undecided, since the lowest states are too close to rank with confidence. The spins lie 7.4 Å or more apart and hardly couple, so they would be paramagnetic at all but the lowest temperatures.", "The gap depends on the order: in r²SCAN+rVV10 and on the same k-points, another state, with opposed spins and no net moment, has a gap that is 0.09 eV wider."]}, "run_times": {"this_property": ["HSE06 single point with band energies (18 atoms, 12 k-points, bands at 3 k-points, spin-polarised): 5.3 min on 16 vCPUs (Intel Xeon).", "HSE06 single point with band energies (18 atoms, 12 k-points, bands at 3 k-points, spin-polarised): 4.7 min on 32 vCPUs (Intel Xeon).", "PBEsol+U single point, 7 runs (18 atoms, 4 k-points, spin-polarised): 20 s to 3.9 min each on 4 vCPUs (Intel Xeon), summing to 19 min.", "PBEsol+U search for the lowest filling of the orbitals (18 atoms, 4 k-points, spin-polarised, light settings): 9.0 min on 4 vCPUs (Intel Xeon).", "r²SCAN+rVV10 single point with independent-particle optics, 2 runs (18 atoms, 75 k-points, spin-polarised): 61 s (1 k-point for the optics, 62 empty bands) and 5.0 min (138 empty bands, k·p interpolation between the k-points) on 16 vCPUs.", "Together these used 7.4 vCPU-hours."]}}